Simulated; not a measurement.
{"formula": "NaGdRe4O16·4H2O", "space_group": "P-4n2", "property": "effective masses", "method": {"name": "r²SCAN without spin–orbit coupling or phonons, as the bare bands' conductivity masses, averaged over each edge's carriers at 300 K", "program": "The DFT code and BoltzTraP2 26.3.1"}, "notes": ["A carrier's mass is the harmonic mean over directions.", "The distance to the next band is the least at one k-point, among the states within 0.1 eV of the edge.", "A density-of-states mass is that of one band with both spins which would hold as many carriers.", "Spin–orbit coupling on its heavy atoms can change the masses markedly.", "The moments are held in their order, which a real crystal may have lost at 300 K. Another order, even of nearly the same energy, can halve or double a heavy mass.", "Values are capped at 50 mₑ. A heavier mass is only rough, and the interpolation's noise can make it far too light.", "Coordinates of k are in the reciprocal axes of the conventional cell.", "The remaining notes are on the crystal's structure and ground state.", "The gap in r²SCAN is typically 20 to 30% too narrow, by our tests.", "r²SCAN can choose the wrong magnetic order, or give one to a crystal that really has none."], "caution": "Some of these results are doubtful; see the notes after them.", "values": {"electron_mass_mₑ": 44, "electron_masses_by_direction_mₑ": {"in the ab plane": "over 50", "along c": 35}, "electron_density_of_states_mass_mₑ": 16, "effective_density_of_conduction_states_at_300_K_per_cm3": 1.6e+21, "conduction_bottom_at": "near k = (0, 0, 0.43)", "distance_to_the_next_conduction_band_of_its_spin_eV": 0.0, "distance_to_the_conduction_bottom_of_the_other_spin_eV": 0.01, "hole_mass_mₑ": 22, "hole_masses_by_direction_mₑ": {"in the ab plane": 19, "along c": 28}, "hole_density_of_states_mass_mₑ": 14, "effective_density_of_valence_states_at_300_K_per_cm3": 1.3e+21, "valence_top_at": "M", "distance_to_the_next_valence_band_of_its_spin_eV": 0.0, "distance_to_the_valence_top_of_the_other_spin_eV": 0.0}, "structure": {"cell": {"a": 12.476, "c": 5.731}, "sites": [["Na", "2a", 0, 0, 0], ["Gd", "2c", 0, 0.5, 0.25], ["Re", "8i", 0.0918, 0.2098, 0.4445], ["O", "8i", 0.0225, 0.141, 0.6562], ["O", "8i", 0.0511, 0.1699, 0.1696], ["O", "8i", 0.0591, 0.6463, 1.014], ["O", "8i", 0.0631, 0.3463, 0.4656], ["O", "8i", 0.1913, 0.7726, 0.5168], ["H", "8i", 0.0225, 0.7151, 0.0175], ["H", "8i", 0.1352, 0.6618, -0.0074]], "relaxed_in": "r²SCAN", "starting_structure": "a measured one from the Crystallography Open Database"}, "ground_state": {"method": "r²SCAN", "program": "dft", "energy_above_hull_meV_per_atom": 4, "magnetic_order": "ferromagnetic", "kind_of_order_is_decided_in_this_method": false}, "notes_on_the_results": {"notes": ["Electrons, whose edge lies at a point near k = (0, 0, 0.43): 51 mₑ in the ab plane and 34.7 along c, with a harmonic mean of 44.0. Their density-of-states mass, that of one band with both spins which would hold as many carriers as all their valleys do, is 16.0 mₑ. At the edge's own wavevector, the next band of its spin lies 0.01 eV higher. Among the states within 0.1 eV of the edge, that vertical distance falls to zero. The other spin's edge lies about 0.01 eV higher.", "Two bands of one spin meet at the valence top, to within 5 meV.", "The conduction bottom may be gadolinium's empty 4f level, as it chiefly was in 13 of the 29 crystals with Gd and a gap over 4 eV whose edges we analysed. The electrons' masses then depend strongly on where that level falls, and in one repeat a second code's was nearly three times as heavy.", "The remaining notes are on the crystal's structure and ground state.", "The crystal's relaxation moved far from the starting structure.", "The magnetic order is undecided, since the lowest states are too close to rank with confidence."], "on_the_method": {"known_error": "We have no test on magnets or on bands as narrow as its electrons' and holes', whose masses depend strongly on the functional, and whose real carriers often hop as small polarons."}}, "run_times": {"this_property": ["r²SCAN single point with band energies, 10 runs (68 atoms, 63 k-points, spin-polarised): from 68 s (bands at 1 k-point) to 9.2 min (bands at 108 k-points) on 16 vCPUs (AMD EPYC), summing to 46 min.", "BoltzTraP2, band interpolation and Boltzmann transport (68 atoms, 85 bands, 83 irreducible k-points): 11 s on 4 vCPUs (AMD EPYC).", "Together these used 12 vCPU-hours."]}}